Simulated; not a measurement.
{"formula": "C", "crystal": "diamond", "space_group": "Fd-3m", "property": "how much a point defect lowers the lattice thermal conductivity", "of": {"defect": "As on C's site", "site": "8a (0.125, 0.125, 0.125)", "charge": 1, "unpaired_electrons": 0, "guest's_distance_from_that_site_in_r²SCAN_Å": 0.0, "masses_amu": {"As": 74.9, "C": 12.0}, "1e20_per_cm3_as_percent_of_the_atoms": 0.056}, "series": ["Defects on C's site in diamond, at a charge of +1, as scatterers of heat", "As on C's site in diamond, at each charge, as a scatterer of heat", "As on C's site in different crystals, at a charge of +1, as a scatterer of heat"], "method": {"programs": "VASP 6.6.1 for the forces, phono3py 4.13 for three-phonon scattering and the Boltzmann equation, FourPhonon 1.3 for four-phonon scattering, and our own scripts for the sum over the three lowest branches, isotope scattering (by Tamura's formula), relaxations, force constants and T-matrix", "steps": ["The defect's spin and starting structure were taken from a separate search of ours in VASP, among several structures.", "It was relaxed in r²SCAN in supercells of 64 and 216 sites, and from r²SCAN's structure in HSE06 and in PBEsol in 64, each at that method's own lattice constants, in a uniform background charge. Since one k-point can distort a defect in the small supercell, r²SCAN relaxed it there with 4 symmetric ones, and the force that one alone then leaves was taken out of the other two methods' relaxations. Its distances and stretching constants are given for the large supercell in r²SCAN, and for the small one in the other two.", "In each of those, force constants were calculated for the guest and its first neighbours, and for any far-moved or spin-bearing atoms and their neighbours, by moves of ±0.02 Å, with symmetry used for equivalent atoms. In r²SCAN's small supercell that was done for the nearest 17 atoms, out to about the second neighbours, and every method takes the outer ones' part from there. HSE06 and PBEsol take the change from the small supercell to the large one from r²SCAN. Further out, to about 7 Å, the change in the force constants comes from the defect's strain and the pure crystal's third-order constants.", "Each phonon's rate of scattering is the T-matrix's, which holds to all orders for one defect in an endless crystal (after Mingo and others, 2010). It's averaged over the defect's orientations, multiplied by the concentration, and added to the phonon's other rates. A rate that is given for a frequency is a weighted mean over the phonons within about 12% of it, each scaled to it as the fourth power (or within about 20% and as the square, for the pure crystal's). So near a sharp resonance it can be far from the rate at that very frequency. Mass and bonds interfere, so their separate parts don't add up to the whole. A resonance here is a frequency at which one scattering channel's phase shift rises through an odd multiple of π/2, where that channel scatters as strongly as it can. It may be sharp or very broad, and is counted only if the shift goes on by at least 0.1π before it falls back. The shifts are found with the crystal's spectrum smoothed over about 0.2% of its highest frequency, so a resonance that needs a sharper feature of that spectrum, such as a flat band's edge, isn't counted. In 200 tests on coarser grids of frequencies and wavevectors, 96% gave the same result within 3%. In the others the lowest resonance moved by up to 60%, or was found on only one grid.", "The pure crystal was relaxed in each method, at 0 K and with no thermal expansion. HSE06's was relaxed in r²SCAN with the hybrid's change in the forces and stress added, as found in a supercell of 64 atoms.", "Its harmonic force constants come from moving each atom by ±0.02 Å, in r²SCAN in a supercell of 216 atoms. HSE06's and PBEsol's are those, plus the method's own difference from r²SCAN in 64 atoms. Each supercell has one k-point, away from Γ, and a cutoff of 420 eV.", "Its third- and fourth-order constants were fitted to the forces in small, randomly shaken supercells, in r²SCAN and in PBEsol. HSE06 has no fit of its own. It takes r²SCAN's, with the third order multiplied by 1.06, the ratio of the two methods' cubic forces in one shaken supercell.", "The conductivity is the lattice's alone, with three-phonon, four-phonon and natural isotope scattering, and is a mean over directions unless one is named. Relaxation times were summed over a mesh of 29,791 wavevectors, except in the three lowest branches, which our own script summed over 6,000 distinct ones that crowd towards Γ. There the three- and four-phonon rates are interpolated, with the three-phonon ones near Γ calculated on meshes two and four times as fine. For longer waves than were calculated, both are taken to fall as the square of the frequency. What the full solution of the Boltzmann equation adds to the relaxation times' result was taken from a mesh of 9,261 wavevectors, and the tunnelling between branches was added."], "known_error": "This method missed our pass mark against measurements at 300 K. For 11 impurities that give few free carriers, r²SCAN's added thermal resistivity is typically off by a factor of 1.6, either way, where the mark was 1.5. The worst three are off by 2.5 to 3, and the conductivity itself typically by 22%. Of 21 pairs of their samples that differ clearly, 15 are in the right order. A twelfth impurity gave no result. It's much worse for dopants that give free carriers. For five in Si, 3C-SiC and GaN, the measured added resistivity is typically four times r²SCAN's, and can be far more, probably because the carriers' own scattering is left out. So these values aren't those of a crystal with that many free carriers. The change in the force constants is cut off beyond the nearest atoms, in every method alike. Against r²SCAN's own forces for a frozen sound wave, on ten dopants, that put the bonds' part of the scattering off by about 10% in the middle of the acoustic band, and by a typical factor of 1.5 (2.7 at worst) at the lowest frequencies tested, either way. Against published calculations of 12 defects, r²SCAN's added resistivity is within 40% for nine. For three shallow dopants it's about two to four times smaller than theirs, which we haven't explained."}, "results": {"r²SCAN": {"mean_conductivity_at_300_K_without_free_carriers_W_per_m_K": {"pure": 2250, "1e17 per cm³": 2230, "1e18 per cm³": 2070, "1e19 per cm³": 1440, "1e20 per cm³": 553, "1e21 per cm³": 161}, "defects_per_cm3_that_lower_it_by": {"a tenth": 1.3e+18, "half": 2.1e+19}, "with_1e20_defects_per_cm3": {"fall_at_300_K_percent": 75, "added_thermal_resistivity_at_300_K_m_K_per_kW": 1.4, "conductivity_at_300_K_with_part_of_the_scattering_W_per_m_K": {"the change of mass alone": 565, "the change of the bonds alone": 1220}, "other_conductivities_W_per_m_K": {"at 200 K": {"pure": 4770, "with_defects": 851}, "at 400 K": {"pure": 1540, "with_defects": 496}, "at 600 K": {"pure": 964, "with_defects": 434}, "with boundaries that limit free paths to 20 nm, at 300 K": {"pure": 77.9, "with_defects": 63.4}, "with boundaries that limit free paths to 100 nm, at 300 K": {"pure": 314, "with_defects": 172}, "with boundaries that limit free paths to 1000 nm, at 300 K": {"pure": 1220, "with_defects": 325}}, "below_which_half_of_the_heat_is_carried_by_relaxation_times_at_300_K": {"frequency_THz": {"pure": 14}, "free_path_nm": {"pure": 500}}, "mean_scattering_rates_of_phonons_at_300_K_per_ns": {"4 THz": {"by_the_defects": 1.7, "by_their_mass_alone": 1.6, "by_their_bonds_alone": 0.047, "in_the_pure_crystal": 4.3}, "6 THz": {"by_the_defects": 16, "by_their_mass_alone": 15, "by_their_bonds_alone": 0.25, "in_the_pure_crystal": 8.7}, "8 THz": {"by_the_defects": 230, "by_their_mass_alone": 150, "by_their_bonds_alone": 0.89, "in_the_pure_crystal": 13}, "12 THz": {"by_the_defects": 150, "by_their_mass_alone": 220, "by_their_bonds_alone": 6.1, "in_the_pure_crystal": 19}, "16 THz": {"by_the_defects": 87, "by_their_mass_alone": 73, "by_their_bonds_alone": 43, "in_the_pure_crystal": 21}, "24 THz": {"by_the_defects": 88, "by_their_mass_alone": 75, "by_their_bonds_alone": 60, "in_the_pure_crystal": 40}}}, "lowest_resonance": {"frequency_THz": 9.3}, "the_guest's_neighbours": [{"to": "4 C", "distance_Å": 1.77, "stretching_constant_eV_per_Å2": 29.8}], "C's_neighbours_in_the_pure_crystal": [{"to": "4 C", "distance_Å": 1.54, "stretching_constant_eV_per_Å2": 13.8}], "principal_stiffnesses_against_moving_that_atom_alone_eV_per_Å2": {"As": [57.3, 57.3, 57.3], "C in the pure crystal": [46.2, 46.2, 46.2]}}, "HSE06": {"mean_conductivity_at_300_K_without_free_carriers_W_per_m_K": {"pure": 2510, "1e17 per cm³": 2480, "1e18 per cm³": 2300, "1e19 per cm³": 1590, "1e20 per cm³": 605, "1e21 per cm³": 175}, "defects_per_cm3_that_lower_it_by": {"a tenth": 1.2e+18, "half": 2e+19}, "with_1e20_defects_per_cm3": {"fall_at_300_K_percent": 76, "added_thermal_resistivity_at_300_K_m_K_per_kW": 1.3, "conductivity_at_300_K_with_part_of_the_scattering_W_per_m_K": {"the change of mass alone": 615, "the change of the bonds alone": 1360}, "other_conductivities_W_per_m_K": {"at 200 K": {"pure": 5440, "with_defects": 933}, "at 400 K": {"pure": 1700, "with_defects": 540}, "at 600 K": {"pure": 1060, "with_defects": 475}, "with boundaries that limit free paths to 20 nm, at 300 K": {"pure": 79.3, "with_defects": 64.8}, "with boundaries that limit free paths to 100 nm, at 300 K": {"pure": 323, "with_defects": 177}, "with boundaries that limit free paths to 1000 nm, at 300 K": {"pure": 1300, "with_defects": 341}}, "below_which_half_of_the_heat_is_carried_by_relaxation_times_at_300_K": {"frequency_THz": {"pure": 14}, "free_path_nm": {"pure": 580}}, "mean_scattering_rates_of_phonons_at_300_K_per_ns": {"4 THz": {"by_the_defects": 1.6, "by_their_mass_alone": 1.5, "by_their_bonds_alone": 0.05, "in_the_pure_crystal": 3.3}, "6 THz": {"by_the_defects": 16, "by_their_mass_alone": 14, "by_their_bonds_alone": 0.27, "in_the_pure_crystal": 6.9}, "8 THz": {"by_the_defects": 220, "by_their_mass_alone": 130, "by_their_bonds_alone": 0.94, "in_the_pure_crystal": 11}, "12 THz": {"by_the_defects": 150, "by_their_mass_alone": 240, "by_their_bonds_alone": 6.3, "in_the_pure_crystal": 17}, "16 THz": {"by_the_defects": 87, "by_their_mass_alone": 76, "by_their_bonds_alone": 45, "in_the_pure_crystal": 19}, "24 THz": {"by_the_defects": 90, "by_their_mass_alone": 75, "by_their_bonds_alone": 62, "in_the_pure_crystal": 38}}}, "lowest_resonance": {"frequency_THz": 9.3}, "the_guest's_neighbours": [{"to": "4 C", "distance_Å": 1.76, "stretching_constant_eV_per_Å2": 31.9}], "C's_neighbours_in_the_pure_crystal": [{"to": "4 C", "distance_Å": 1.53, "stretching_constant_eV_per_Å2": 15.6}], "principal_stiffnesses_against_moving_that_atom_alone_eV_per_Å2": {"As": [58.6, 58.6, 58.6], "C in the pure crystal": [48.9, 48.9, 48.9]}}, "PBEsol": {"mean_conductivity_at_300_K_without_free_carriers_W_per_m_K": {"pure": 2220, "1e17 per cm³": 2200, "1e18 per cm³": 2050, "1e19 per cm³": 1440, "1e20 per cm³": 558, "1e21 per cm³": 160}, "defects_per_cm3_that_lower_it_by": {"a tenth": 1.4e+18, "half": 2.2e+19}, "with_1e20_defects_per_cm3": {"fall_at_300_K_percent": 75, "added_thermal_resistivity_at_300_K_m_K_per_kW": 1.3, "conductivity_at_300_K_with_part_of_the_scattering_W_per_m_K": {"the change of mass alone": 567, "the change of the bonds alone": 1200}, "other_conductivities_W_per_m_K": {"at 200 K": {"pure": 4770, "with_defects": 853}, "at 400 K": {"pure": 1510, "with_defects": 499}, "at 600 K": {"pure": 934, "with_defects": 433}, "with boundaries that limit free paths to 20 nm, at 300 K": {"pure": 79.5, "with_defects": 65.0}, "with boundaries that limit free paths to 100 nm, at 300 K": {"pure": 319, "with_defects": 176}, "with boundaries that limit free paths to 1000 nm, at 300 K": {"pure": 1210, "with_defects": 332}}, "below_which_half_of_the_heat_is_carried_by_relaxation_times_at_300_K": {"frequency_THz": {"pure": 14}, "free_path_nm": {"pure": 490}}, "mean_scattering_rates_of_phonons_at_300_K_per_ns": {"4 THz": {"by_the_defects": 1.9, "by_their_mass_alone": 1.8, "by_their_bonds_alone": 0.057, "in_the_pure_crystal": 4.1}, "6 THz": {"by_the_defects": 20, "by_their_mass_alone": 16, "by_their_bonds_alone": 0.31, "in_the_pure_crystal": 8.2}, "8 THz": {"by_the_defects": 330, "by_their_mass_alone": 180, "by_their_bonds_alone": 1.1, "in_the_pure_crystal": 13}, "12 THz": {"by_the_defects": 120, "by_their_mass_alone": 190, "by_their_bonds_alone": 7.7, "in_the_pure_crystal": 19}, "16 THz": {"by_the_defects": 90, "by_their_mass_alone": 70, "by_their_bonds_alone": 58, "in_the_pure_crystal": 22}, "24 THz": {"by_the_defects": 84, "by_their_mass_alone": 78, "by_their_bonds_alone": 54, "in_the_pure_crystal": 42}}}, "lowest_resonance": {"frequency_THz": 9.0}, "the_guest's_neighbours": [{"to": "4 C", "distance_Å": 1.77, "stretching_constant_eV_per_Å2": 29.8}], "C's_neighbours_in_the_pure_crystal": [{"to": "4 C", "distance_Å": 1.54, "stretching_constant_eV_per_Å2": 14.2}], "principal_stiffnesses_against_moving_that_atom_alone_eV_per_Å2": {"As": [54.7, 54.7, 54.7], "C in the pure crystal": [45.1, 45.1, 45.1]}}}, "agreement": "At 300 K, 1e20 of these defects per cm³ lower the mean conductivity by 75% in r²SCAN, 76% in HSE06 and 75% in PBEsol. So the methods agree closely on the added resistivity, whose largest value is 1.09 times the smallest. Beside that of the C that it replaces, the guest's mean stiffness is 24% higher in r²SCAN, 20% higher in HSE06 and 21% higher in PBEsol. In every method the change of mass alone scatters more than that of the bonds. The lowest resonance is at 9.3 THz in r²SCAN, 9.3 THz in HSE06 and 9.0 THz in PBEsol.", "structure": {"host": {"cell_in_Å": {"r²SCAN": {"a": 3.561}, "HSE06": {"a": 3.543}, "PBEsol": {"a": 3.555}}, "sites_in_r²SCAN": [["C", "8a", 0.125, 0.125, 0.125]], "origin_choice": 2, "starting_structure": "a measured one from the Crystallography Open Database"}, "the_guest's_place_in_r²SCAN_as_fractions_of_the_cell": [0.125, 0.125, 0.125], "nearby_atoms_in_r²SCAN_in_Å_from_the_guest_with_x_along_a_and_y_in_the_plane_of_a_and_b": [["As", 0.0, 0.0, 0.0], ["C", 1.02, -1.02, 1.02], ["C", 1.02, 1.02, -1.02], ["C", -1.02, 1.02, 1.02], ["C", -1.02, -1.02, -1.02], ["C", -0.01, 1.82, 1.82], ["C", -0.01, -1.82, -1.82], ["C", -1.82, -1.82, -0.01], ["C", -1.82, 0.01, 1.82], ["C", 1.82, 1.82, -0.01], ["C", 1.82, 0.01, -1.82], ["C", 0.01, 1.82, -1.82], ["C", -1.82, -0.01, -1.82], ["C", -1.82, 1.82, 0.01], ["C", 0.01, -1.82, 1.82], ["C", 1.82, -1.82, 0.01], ["C", 1.82, -0.01, 1.82]]}, "notes": {"on all the methods": ["These values are for this defect alone, spread at random, with no clusters or precipitates. The higher concentrations may be far more than the crystal can dissolve.", "A charged defect comes with free carriers or with other defects that balance its charge, and their own scattering is left out, as is any heat that carriers conduct. For a shallow dopant, the free carriers can scatter more than the dopant does.", "Spin–orbit coupling is left out.", "In r²SCAN, the added resistivity at 1e20 per cm³ changes by 1% without the finest mesh of wavevectors, by relaxation times, and by 0.16% if the second neighbours' own force constants come from the strain alone.", "In the small supercell, one k-point leaves a force of up to 0.12 eV/Å in r²SCAN on the structure that was relaxed with several. So the defect feels its periodic images strongly there, and the other methods' differences from r²SCAN are less sure.", "The pure crystal's own force constants and scattering rates were calculated once beforehand, in 65 core-hours, which the runs below leave out.", "VASP prints its BRMIX warning once in a charged cell's first, rough run, since that starts from neutral atoms' density. That one is harmless."]}, "run_times": ["r²SCAN relaxation in VASP (64 atoms): 95 s on 32 vCPUs (Intel Xeon).", "r²SCAN relaxation in VASP, 2 runs (64 to 216 atoms): 29 to 483 s each on 16 vCPUs (AMD EPYC).", "r²SCAN force constants in VASP, 2 runs (64 to 216 atoms): 235 to 1,413 s each on 16 vCPUs (AMD EPYC).", "the change in the force constants, and the supercell's stability, 4 runs: 2 s each on 4 vCPUs (AMD EPYC).", "the T-matrix, and the Boltzmann equation in phono3py, 3 runs: 413 to 581 s each on 16 vCPUs (AMD EPYC, Intel Xeon).", "the scattering's phase shifts, for any resonances, 3 runs: 94 to 114 s each on 16 vCPUs (AMD EPYC, Intel Xeon).", "HSE06 relaxation in VASP (64 atoms): 215 s on 16 vCPUs (AMD EPYC).", "HSE06 force constants in VASP (64 atoms): 437 s on 16 vCPUs (AMD EPYC).", "PBEsol relaxation in VASP (64 atoms): 27 s on 16 vCPUs (Intel Xeon).", "PBEsol force constants in VASP (64 atoms): 111 s on 16 vCPUs (AMD EPYC)."]}